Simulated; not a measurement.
{"formula": "ZnO", "crystal": "ZnO", "space_group": "P6_3mc", "property": "how much a point defect lowers the lattice thermal conductivity", "of": {"defect": "Zr on Zn's site", "site": "2b (0.3333, 0.6667, -0.0003)", "charge": 2, "unpaired_electrons": 0, "guest's_distance_from_that_site_in_r²SCAN_Å": 0.09, "masses_amu": {"Zr": 91.2, "Zn": 65.4}, "1e20_per_cm3_as_percent_of_the_atoms": 0.12}, "series": ["Defects on Zn's site in ZnO, at a charge of +2, as scatterers of heat", "Zr on Zn's site in ZnO, at each charge, as a scatterer of heat", "Zr on Zn's site in different crystals, at a charge of +2, as a scatterer of heat"], "method": {"programs": "VASP 6.6.1 for the forces, phono3py 4.13 for three-phonon scattering and the Boltzmann equation, FourPhonon 1.3 for four-phonon scattering, and our own scripts for the sum over the three lowest branches, isotope scattering (by Tamura's formula), relaxations, force constants and T-matrix", "steps": ["The defect's spin and starting structure were taken from a separate search of ours in VASP, among several structures. By that search's energies in r²SCAN, set against HSE06's band edges, this is its stable charge for Fermi levels from 0 to 2.41 eV above the valence-band top, in a gap of 2.54 eV.", "It was relaxed in r²SCAN in supercells of 72 and 192 sites, and from r²SCAN's structure in HSE06 and in PBEsol in 72, each at that method's own lattice constants, in a uniform background charge. Since one k-point can distort a defect in the small supercell, r²SCAN relaxed it there with 3 symmetric ones, and the force that one alone then leaves was taken out of the other two methods' relaxations. Its distances and stretching constants are given for the large supercell in r²SCAN, and for the small one in the other two.", "In each of those, force constants were calculated for the guest and its first neighbours, and for any far-moved or spin-bearing atoms and their neighbours, by moves of ±0.02 Å, with symmetry used for equivalent atoms. In r²SCAN's small supercell that was done for the nearest 18 atoms, out to about the second neighbours, and every method takes the outer ones' part from there. HSE06 and PBEsol take the change from the small supercell to the large one from r²SCAN. Further out, to about 9 Å, the change in the force constants comes from the defect's strain and the pure crystal's third-order constants.", "Each phonon's rate of scattering is the T-matrix's, which holds to all orders for one defect in an endless crystal (after Mingo and others, 2010). It's averaged over the defect's orientations, multiplied by the concentration, and added to the phonon's other rates. A rate that is given for a frequency is a weighted mean over the phonons within about 12% of it, each scaled to it as the fourth power (or within about 20% and as the square, for the pure crystal's). So near a sharp resonance it can be far from the rate at that very frequency. Mass and bonds interfere, so their separate parts don't add up to the whole. A resonance here is a frequency at which one scattering channel's phase shift rises through an odd multiple of π/2, where that channel scatters as strongly as it can. It may be sharp or very broad, and is counted only if the shift goes on by at least 0.1π before it falls back. The shifts are found with the crystal's spectrum smoothed over about 0.2% of its highest frequency, so a resonance that needs a sharper feature of that spectrum, such as a flat band's edge, isn't counted. In 200 tests on coarser grids of frequencies and wavevectors, 96% gave the same result within 3%. In the others the lowest resonance moved by up to 60%, or was found on only one grid.", "The pure crystal was relaxed in each method, at 0 K and with no thermal expansion. HSE06's was relaxed in r²SCAN with the hybrid's change in the forces and stress added, as found in a supercell of 72 atoms.", "Its harmonic force constants come from moving each atom by ±0.02 Å, in r²SCAN in a supercell of 192 atoms. HSE06's and PBEsol's are those, plus the method's own difference from r²SCAN in 72 atoms. Each supercell has one k-point, away from Γ, and a cutoff of 420 eV. The dipoles' long-range part has VASP's Born charges in PBEsol, and the electronic permittivity in r²SCAN from our DFT code. It's multiplied by 1.09 in HSE06 and 0.88 in PBEsol, as fitted to their distant force constants.", "Its third- and fourth-order constants were fitted to the forces in small, randomly shaken supercells, in r²SCAN and in PBEsol. HSE06 has no fit of its own. It takes r²SCAN's, with the third order multiplied by 0.94, the ratio of the two methods' cubic forces in one shaken supercell.", "The conductivity is the lattice's alone, with three-phonon, four-phonon and natural isotope scattering, and is a mean over directions unless one is named. Relaxation times were summed over a mesh of 10,625 wavevectors, except in the three lowest branches, which our own script summed over 6,000 distinct ones that crowd towards Γ. There the three- and four-phonon rates are interpolated, with the three-phonon ones near Γ calculated on meshes two and four times as fine. For longer waves than were calculated, both are taken to fall as the square of the frequency. What the full solution of the Boltzmann equation adds to the relaxation times' result was taken from a mesh of 2,025 wavevectors, and the tunnelling between branches was added."], "known_error": "This method missed our pass mark against measurements at 300 K. For 11 impurities that give few free carriers, r²SCAN's added thermal resistivity is typically off by a factor of 1.6, either way, where the mark was 1.5. The worst three are off by 2.5 to 3, and the conductivity itself typically by 22%. Of 21 pairs of their samples that differ clearly, 15 are in the right order. A twelfth impurity gave no result. No oxide is in that check. It's much worse for dopants that give free carriers. For five in Si, 3C-SiC and GaN, the measured added resistivity is typically four times r²SCAN's, and can be far more, probably because the carriers' own scattering is left out. So these values aren't those of a crystal with that many free carriers. The change in the force constants is cut off beyond the nearest atoms, in every method alike. Against r²SCAN's own forces for a frozen sound wave, on ten dopants, that put the bonds' part of the scattering off by about 10% in the middle of the acoustic band, and by a typical factor of 1.5 (2.7 at worst) at the lowest frequencies tested, either way. Against published calculations of 12 defects, r²SCAN's added resistivity is within 40% for nine. For three shallow dopants it's about two to four times smaller than theirs, which we haven't explained."}, "results": {"r²SCAN": {"mean_conductivity_at_300_K_without_free_carriers_W_per_m_K": {"pure": 45.6, "1e17 per cm³": 45.5, "1e18 per cm³": 44.7, "1e19 per cm³": 40.6, "1e20 per cm³": 27.5, "1e21 per cm³": 10.2}, "defects_per_cm3_that_lower_it_by": {"a tenth": 8.6e+18, "half": 1.8e+20}, "with_1e20_defects_per_cm3": {"fall_at_300_K_percent": 40, "added_thermal_resistivity_at_300_K_m_K_per_kW": 14, "conductivity_at_300_K_with_part_of_the_scattering_W_per_m_K": {"the change of mass alone": 43.2, "the change of the bonds alone": 28.2}, "other_conductivities_W_per_m_K": {"across c, at 300 K": {"pure": 44.1, "with_defects": 28.1}, "along c, at 300 K": {"pure": 48.6, "with_defects": 26.4}, "at 200 K": {"pure": 77.9, "with_defects": 38.3}, "at 400 K": {"pure": 31.5, "with_defects": 21.2}, "at 600 K": {"pure": 18.9, "with_defects": 14.3}, "with boundaries that limit free paths to 20 nm, at 300 K": {"pure": 11.0, "with_defects": 9.13}, "with boundaries that limit free paths to 100 nm, at 300 K": {"pure": 22.2, "with_defects": 16.0}, "with boundaries that limit free paths to 1000 nm, at 300 K": {"pure": 36.3, "with_defects": 22.7}}, "below_which_half_of_the_heat_is_carried_by_relaxation_times_at_300_K": {"frequency_THz": {"pure": 2.4}, "free_path_nm": {"pure": 98}}, "mean_scattering_rates_of_phonons_at_300_K_per_ns": {"1.5 THz": {"by_the_defects": 110, "by_their_mass_alone": 0.18, "by_their_bonds_alone": 97, "in_the_pure_crystal": 14}, "2 THz": {"by_the_defects": 32, "by_their_mass_alone": 0.8, "by_their_bonds_alone": 39, "in_the_pure_crystal": 22}, "3 THz": {"by_the_defects": 47, "by_their_mass_alone": 8.6, "by_their_bonds_alone": 43, "in_the_pure_crystal": 72}, "4 THz": {"by_the_defects": 36, "by_their_mass_alone": 7.4, "by_their_bonds_alone": 35, "in_the_pure_crystal": 120}}}, "lowest_resonance": {"frequency_THz": 1.5}, "the_guest's_neighbours": [{"to": "3 O", "distance_Å": 1.98, "stretching_constant_eV_per_Å2": 15.7}, {"to": "1 O", "distance_Å": 2.0, "stretching_constant_eV_per_Å2": 14.4}], "Zn's_neighbours_in_the_pure_crystal": [{"to": "3 O", "distance_Å": 1.97, "stretching_constant_eV_per_Å2": 6.0}, {"to": "1 O", "distance_Å": 1.98, "stretching_constant_eV_per_Å2": 5.6}], "principal_stiffnesses_against_moving_that_atom_alone_eV_per_Å2": {"Zr": [24.4, 30.6, 30.6], "Zn in the pure crystal": [10.8, 11.5, 11.5]}}, "HSE06": {"mean_conductivity_at_300_K_without_free_carriers_W_per_m_K": {"pure": 51.5, "1e17 per cm³": 51.4, "1e18 per cm³": 50.7, "1e19 per cm³": 46.0, "1e20 per cm³": 31.6, "1e21 per cm³": 13.0}, "defects_per_cm3_that_lower_it_by": {"a tenth": 9e+18, "half": 1.9e+20}, "with_1e20_defects_per_cm3": {"fall_at_300_K_percent": 39, "added_thermal_resistivity_at_300_K_m_K_per_kW": 12, "conductivity_at_300_K_with_part_of_the_scattering_W_per_m_K": {"the change of mass alone": 48.8, "the change of the bonds alone": 32.8}, "other_conductivities_W_per_m_K": {"across c, at 300 K": {"pure": 50.4, "with_defects": 32.8}, "along c, at 300 K": {"pure": 53.7, "with_defects": 29.3}, "at 200 K": {"pure": 88.8, "with_defects": 45.5}, "at 400 K": {"pure": 35.4, "with_defects": 24.1}, "at 600 K": {"pure": 21.1, "with_defects": 16.1}, "with boundaries that limit free paths to 20 nm, at 300 K": {"pure": 11.0, "with_defects": 9.04}, "with boundaries that limit free paths to 100 nm, at 300 K": {"pure": 22.6, "with_defects": 16.1}, "with boundaries that limit free paths to 1000 nm, at 300 K": {"pure": 39.1, "with_defects": 24.3}}, "below_which_half_of_the_heat_is_carried_by_relaxation_times_at_300_K": {"frequency_THz": {"pure": 2.3}, "free_path_nm": {"pure": 140}}, "mean_scattering_rates_of_phonons_at_300_K_per_ns": {"1.5 THz": {"by_their_mass_alone": 0.16, "in_the_pure_crystal": 11}, "2 THz": {"by_the_defects": 67, "by_their_mass_alone": 0.65, "by_their_bonds_alone": 66, "in_the_pure_crystal": 18}, "3 THz": {"by_their_mass_alone": 9.3, "by_their_bonds_alone": 40, "in_the_pure_crystal": 66}, "4 THz": {"by_their_mass_alone": 8.4, "by_their_bonds_alone": 39, "in_the_pure_crystal": 130}}}, "lowest_resonance": {"frequency_THz": 1.9}, "the_guest's_neighbours": [{"to": "3 O", "distance_Å": 1.97, "stretching_constant_eV_per_Å2": 16.0}, {"to": "1 O", "distance_Å": 1.99, "stretching_constant_eV_per_Å2": 14.8}], "Zn's_neighbours_in_the_pure_crystal": [{"to": "3 O", "distance_Å": 1.98, "stretching_constant_eV_per_Å2": 5.6}, {"to": "1 O", "distance_Å": 1.99, "stretching_constant_eV_per_Å2": 5.2}], "principal_stiffnesses_against_moving_that_atom_alone_eV_per_Å2": {"Zr": [25.6, 31.8, 31.8], "Zn in the pure crystal": [10.6, 11.4, 11.4]}}, "PBEsol": {"mean_conductivity_at_300_K_without_free_carriers_W_per_m_K": {"pure": 44.0, "1e17 per cm³": 43.9, "1e18 per cm³": 43.2, "1e19 per cm³": 39.5, "1e20 per cm³": 27.7, "1e21 per cm³": 11.1}, "defects_per_cm3_that_lower_it_by": {"a tenth": 9.9e+18, "half": 2.1e+20}, "with_1e20_defects_per_cm3": {"fall_at_300_K_percent": 37, "added_thermal_resistivity_at_300_K_m_K_per_kW": 13, "conductivity_at_300_K_with_part_of_the_scattering_W_per_m_K": {"the change of mass alone": 41.7, "the change of the bonds alone": 28.4}, "other_conductivities_W_per_m_K": {"across c, at 300 K": {"pure": 42.8, "with_defects": 28.4}, "along c, at 300 K": {"pure": 46.3, "with_defects": 26.2}, "at 200 K": {"pure": 75.2, "with_defects": 39.4}, "at 400 K": {"pure": 30.4, "with_defects": 21.1}, "at 600 K": {"pure": 17.9, "with_defects": 13.9}, "with boundaries that limit free paths to 20 nm, at 300 K": {"pure": 10.4, "with_defects": 8.65}, "with boundaries that limit free paths to 100 nm, at 300 K": {"pure": 20.8, "with_defects": 15.3}, "with boundaries that limit free paths to 1000 nm, at 300 K": {"pure": 34.5, "with_defects": 22.3}}, "below_which_half_of_the_heat_is_carried_by_relaxation_times_at_300_K": {"frequency_THz": {"pure": 2.2}, "free_path_nm": {"pure": 110}}, "mean_scattering_rates_of_phonons_at_300_K_per_ns": {"1.5 THz": {"by_their_mass_alone": 0.2, "in_the_pure_crystal": 13}, "2 THz": {"by_the_defects": 38, "by_their_mass_alone": 0.92, "by_their_bonds_alone": 46, "in_the_pure_crystal": 22}, "3 THz": {"by_their_mass_alone": 8.3, "by_their_bonds_alone": 39, "in_the_pure_crystal": 77}, "4 THz": {"by_the_defects": 31, "by_their_mass_alone": 6.6, "by_their_bonds_alone": 31, "in_the_pure_crystal": 120}}}, "lowest_resonance": {"frequency_THz": 1.7}, "the_guest's_neighbours": [{"to": "3 O", "distance_Å": 1.98, "stretching_constant_eV_per_Å2": 15.3}, {"to": "1 O", "distance_Å": 1.99, "stretching_constant_eV_per_Å2": 14.3}], "Zn's_neighbours_in_the_pure_crystal": [{"to": "4 O", "distance_Å": 1.97, "stretching_constant_eV_per_Å2": 5.6}], "principal_stiffnesses_against_moving_that_atom_alone_eV_per_Å2": {"Zr": [23.9, 29.3, 29.3], "Zn in the pure crystal": [10.4, 10.9, 10.9]}}}, "structure": {"host": {"cell_in_Å": {"r²SCAN": {"a": 3.241, "c": 5.22}, "HSE06": {"a": 3.255, "c": 5.244}, "PBEsol": {"a": 3.236, "c": 5.225}}, "sites_in_r²SCAN": [["Zn", "2b", 0.3333, 0.6667, -0.0003], ["O", "2b", 0.3333, 0.6667, 0.3793]], "starting_structure": "a measured one from the Crystallography Open Database"}, "the_guest's_place_in_r²SCAN_as_fractions_of_the_cell": [0.333, 0.666, 0.983], "nearby_atoms_in_r²SCAN_in_Å_from_the_guest_with_x_along_a_and_y_in_the_plane_of_a_and_b": [["Zr", 0.0, 0.0, 0.0], ["O", 1.65, -0.95, -0.54], ["O", 0.0, 1.91, -0.54], ["O", -1.65, -0.95, -0.54], ["O", 0.0, 0.0, 2.0], ["O", 0.0, 0.0, -2.98], ["Zn", 1.69, -0.97, -2.64], ["Zn", 0.0, 1.95, -2.64], ["Zn", -1.69, -0.98, -2.64], ["Zn", -1.69, 2.89, 0.11], ["Zn", 1.66, -2.91, 0.11], ["Zn", 3.35, 0.02, 0.11], ["Zn", 1.69, 2.89, 0.11], ["Zn", -3.35, 0.02, 0.11], ["Zn", -1.66, -2.91, 0.11], ["Zn", 1.68, -0.97, 2.77], ["Zn", 0.0, 1.94, 2.77], ["Zn", -1.68, -0.97, 2.77]]}, "notes": {"on all the methods": ["These values are for this defect alone, spread at random, with no clusters or precipitates. The higher concentrations may be far more than the crystal can dissolve.", "A charged defect comes with free carriers or with other defects that balance its charge, and their own scattering is left out, as is any heat that carriers conduct. For a shallow dopant, the free carriers can scatter more than the dopant does.", "The charge's pull on the ions is included only within the supercell. In 16 tests in r²SCAN, carrying it on to 11 Å by Coulomb's law typically raised the added resistivity by about 10% (from −4 to +21%), so it's probably a little low here, unless other charges screen that pull. The rates at the lowest frequencies typically rose by half, and at most nearly threefold, while some others fell. In 56 more tests it moved the lowest resonance by over 10% in about a tenth, and at most by a factor of two.", "Spin–orbit coupling is left out.", "In r²SCAN, the added resistivity at 1e20 per cm³ changes by 2.3% without the finest mesh of wavevectors, by relaxation times, and by 17% if the second neighbours' own force constants come from the strain alone. So the change in the bonds reaches far, and some of it probably lies beyond the atoms that were moved.", "The pure crystal's own force constants and scattering rates were calculated once beforehand, in 715 core-hours, which the runs below leave out.", "VASP prints its BRMIX warning once in a charged cell's first, rough run, since that starts from neutral atoms' density. That one is harmless."]}, "run_times": ["r²SCAN relaxation in VASP, 4 runs (72 to 192 atoms): 776 to 1,878 s each on 32 vCPUs (AMD EPYC, Intel Xeon).", "r²SCAN relaxation in VASP (72 atoms): 143 s on 16 vCPUs (Intel Xeon).", "r²SCAN force constants in VASP, 2 runs (72 atoms): 2,323 to 2,669 s each on 16 vCPUs (AMD EPYC).", "the change in the force constants, and the supercell's stability, 8 runs: 2 to 3 s each on 4 vCPUs (AMD EPYC, Intel Xeon).", "r²SCAN force constants in VASP, 3 runs (192 atoms): 3,098 to 5,775 s each on 32 vCPUs (AMD EPYC).", "the T-matrix, and the Boltzmann equation in phono3py, 3 runs: 254 to 268 s each on 16 vCPUs (AMD EPYC).", "the scattering's phase shifts, for any resonances, 3 runs: 80 to 87 s each on 16 vCPUs (AMD EPYC).", "HSE06 relaxation in VASP (72 atoms): 860 s on 32 vCPUs (Intel Xeon).", "HSE06 force constants in VASP, 3 runs (72 atoms): 1,130 to 2,206 s each on 32 vCPUs (AMD EPYC, Intel Xeon).", "PBEsol relaxation in VASP (72 atoms): 314 s on 16 vCPUs (AMD EPYC).", "PBEsol force constants in VASP (72 atoms): 1,014 s on 16 vCPUs (AMD EPYC)."]}